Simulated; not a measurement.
{"what": "Modifying a surface, as before an etch: added H, on 4H-SiC(000-1), with one H on each top C atom", "coverage": "12 H atoms in the cell, which is 12.2 per nm², or 1 for each (1×1) cell of the unreconstructed face", "series": "The coverage changes, through 2, 4, 6, 8 and 12 in the cell.", "method": "Plane-wave PAW DFT in our DFT code, with a smooth cutoff centred on 570 eV, a Γ-centred 3×3 mesh, a dipole correction, and Gaussian smearing of 0.02 eV, extrapolated to zero. Slabs and gases were relaxed in r²SCAN+rVV10. RPBE, rev-vdW-DF2 and HSE06 are single points on the r²SCAN+rVV10 structures and lattice, and of those only rev-vdW-DF2 has dispersion. The cell keeps the untreated lattice, so a modified layer can be strained. Energies have no zero-point, thermal or spin–orbit terms, and none is a barrier. Each slab's energy had a search for lower electronic states, spin-polarised ones included (a lighter one in HSE06). Each gas is the lowest of a few shapes, in each functional's own lowest spin, which needn't be the measured ground state.", "starting_surface": "C₄₈H₂₄Si₄₈, over 98.3 Å². The slab was cut from the bulk crystal, with 4 bilayers and an H-capped back. The lowest bilayer and its H are held. It ends on a hexagonally stacked bilayer, which is one of this polytype's two sorts of terrace.", "search": "Basin hopping with short anneals, on the learned potentials PET-MAD-XS and PET-MAD-S (1.6), which have no spin, tried 17,941 structures, with the added atoms on the surface, in its bonds and beneath it. From the lowest, 200 more were tried on another learned potential. The lowest structures at a neighbouring coverage (after a further search) were also tried here, first on a learned potential. The structure shown was missed by this coverage's own search, and found by a further search from a neighbouring coverage's lowest. The surface's own atoms could move, but none was added or lost. A structure didn't count if a molecule had come off (but for a hydride that hydrogen bonds hold), if two like added atoms had bonded, if one lay among the held atoms, or if it stood over 6 Å above the starting top. DFT calculated 21 of them and relaxed 9, with PET-MAD-S choosing the optimiser's steps. The lowest in this cell needn't be the real surface's form, nor one that it can reach.", "known_errors": "This kind's check against measurements passed for structures, and missed for energies and levels. In r²SCAN+rVV10, 25 bond lengths of adatoms on metals, Si and Ge were off by a mean 1.3% (0.03 Å), and the commonest site was right in all 30 layers, though for I on Ni(100) the lowest structure was a rebuilt one, and not the measured overlayer. It overbound H, O, Cl and I on metals by a mean 12% of the bond to the free atom (0.41 eV in 14 cases, against a mark of 8%), and by 28% in the four with a halogen. On those 14, rev-vdW-DF2 erred by 12% and RPBE by 5%. They take the lowest calculated coverage, which can be below the measured one. In r²SCAN+rVV10, eight changes of a work function, ionisation energy or electron affinity were off by a mean 38% (0.51 eV, against a mark of 25%), and 11 of 12 measured signs were right. The largest error was 87% (2.6 eV), for O on diamond, where the search found a rebuilt layer that the real surface needn't have. No binding energy was checked on a semiconductor. Against nine measured enthalpies of reactions among main-group gases, the bare electronic energies were off by a mean 2% (0.16 eV) in r²SCAN+rVV10, 8% in RPBE, 5% in rev-vdW-DF2 and 2% in HSE06. Against four of tungsten's fluorides, which also lack spin–orbit coupling, r²SCAN+rVV10 overbound by a mean 7% (0.9 eV). Removal energies haven't been checked against measurements, and aren't etch rates. They can jump by several eV between coverages, with how well the hole heals. Of about 1,600 whose remaining atoms another calculation also reached, a fifth were over 10% lower with the rest in its lowest known form. RPBE's removal energies can be far below the others'. In one test each on Si, TiN and HfO₂, relaxing the slabs in RPBE at its own volume raised them by 1, 5 and 19% (up to 0.65 eV), which closed under a fifth of that difference. A second search, twice as hard and from another seed, ended over 0.05 eV a cell above or below the first in 3 of 78 plain overlayers, and in 33 of 76 rebuilt layers. Those 33 differed by a median 3% of the mean reaction energy (0.04 eV), and four by over 10%. On the same structures and one k-point, VASP differed from our DFT code by a mean 0.7% in both 173 reaction energies (0.01 eV) and 100 removal energies (0.03 eV). Lower structures can still have been missed. A rebuilt layer's shift of levels depends on the structure that its search ended in, which all the methods share. In 76 such layers a second search moved it by a mean 22% (0.24 eV) in r²SCAN+rVV10, and by up to 2 eV, with a change of sign. It moved 78 plain overlayers' shifts by a mean 4%, and seven of those by 0.05 to 0.5 eV.", "lowest_structure_in_r²SCAN+rVV10": "Back bonds broken in the cell: 6. Added atoms that lie beneath a neighbour: 0. Atoms other than H, N, O, S and halogens that lie over 1.2 Å from the starting places that they best match: 2 Si (up to 3.6 Å; 2 lifted by over 1.5 Å, and at most 3.1).", "reaction_energies_eV (negative is downhill)": [{"reaction": "1/2 H₂(g) → H(surface)", "mean_from_the_starting_surface": {"r²SCAN+rVV10": 0.08, "RPBE": 0.17, "rev-vdW-DF2": 0.11, "HSE06": 0.1}, "methods_on_its_sign": "they agree", "mean_from_8_to_12_in_the_cell": {"r²SCAN+rVV10": -0.03, "RPBE": 0.07, "rev-vdW-DF2": 0.01, "HSE06": -0.02}}, {"reaction": "H(g) → H(surface)", "mean_from_the_starting_surface": {"r²SCAN+rVV10": -2.25, "RPBE": -2.11, "rev-vdW-DF2": -2.32, "HSE06": -2.17}, "methods_on_its_sign": "they agree"}], "taking_off_an_atom": {"about": "The energy to take one atom of the surface into the gas, alone or with ligands from within 5 Å. PET-MAD-S ranked up to 12 unlike atoms that have enough within that reach, mostly with only their own and the nearest others, and DFT relaxed what the easiest of those left behind. That had no further search, so each value is an upper bound on its reaction's energy in this cell. A lone atom was taken from a modified site. Bonds and moves are net changes, since a like atom can drop into the hole. Only these products were tried.", "from_this_surface": [{"leaves_as": "SiH₃(g)", "its_unpaired_electrons_in_r²SCAN+rVV10": 1, "energy_eV": {"r²SCAN+rVV10": 3.29, "RPBE": 2.74, "rev-vdW-DF2": 3.39, "HSE06": 3.19}, "methods_on_the_sign": "they agree", "bonds_cut": {"C–Si": 1}, "its_ligands": "It had 3 of its 3 ligands already.", "atoms_tried": 11, "largest_move_of_the_rest_Å": 1.2}, {"leaves_as": "SiH₄(g)", "its_unpaired_electrons_in_r²SCAN+rVV10": 0, "energy_eV": {"r²SCAN+rVV10": 3.85, "RPBE": 3.11, "rev-vdW-DF2": 3.86, "HSE06": 3.69}, "methods_on_the_sign": "they agree", "bonds_cut": {"C–Si": 1, "C–H": 1}, "its_ligands": "It had 3 of its 4 ligands, and took 1 from other atoms.", "atoms_tried": 11, "largest_move_of_the_rest_Å": 0.72}, {"leaves_as": "CH₄(g)", "its_unpaired_electrons_in_r²SCAN+rVV10": 0, "energy_eV": {"r²SCAN+rVV10": 3.75, "RPBE": 2.46, "rev-vdW-DF2": 3.39, "HSE06": 3.5}, "methods_on_the_sign": "they agree", "bonds_cut": {"C–Si": 3, "C–H": 2, "Si–H": 1}, "net_bonds_gained_by_the_rest": {"C–Si": 1}, "its_ligands": "It had 1 of its 4 ligands, and took 3 from other atoms.", "atoms_tried": 12, "largest_move_of_the_rest_Å": 1.34}], "from_the_starting_surface": [{"leaves_as": "Si(g)", "its_unpaired_electrons_in_r²SCAN+rVV10": 2, "energy_eV": {"r²SCAN+rVV10": 12.43, "RPBE": 11.65, "rev-vdW-DF2": 12.36, "HSE06": 12.65}, "methods_on_the_sign": "they agree", "bonds_cut": {"C–Si": 4}, "atoms_tried": 1, "largest_move_of_the_rest_Å": 0.59, "with_the_rest_in_its_lowest_known_form": {"about": "Another calculation reached a lower structure of the remaining atoms, by taking SiH₄ off the surface with added H (4 in the cell). Getting there from this one may take several hops, which weren't calculated.", "energy_eV": {"r²SCAN+rVV10": 11.87, "RPBE": 10.19, "rev-vdW-DF2": 10.94, "HSE06": 11.71}}}]}, "the_modified_layer": {"about": "All in r²SCAN+rVV10, as means over each group. For the surface's own atoms, two numbers are the values before and after the modification. Bonds are judged by distance. A back bond joins two of the starting surface's atoms, other than H and terminal groups, and counts as broken once it's 25% longer or another atom has gone into it. ICOHP (more negative for a stronger covalent bond, and not a bond energy) and the bond order ICOBI come from our DFT code's own, still provisional projection, and compare only between bonds of the same elements. Bader's charges are left out where their basins are in doubt. Löwdin's depend on the projection, and show only trends.", "added_atoms": [{"atoms": "6 H, bonded to 1 C", "height_over_those_Å": 0.4, "Bader_charge_e": -0.01, "Löwdin_charge_e": 0.17, "H–C": {"length_Å": 1.084, "ICOHP_eV": -9.12, "ICOBI": 0.91}}, {"atoms": "6 H, bonded to 1 Si", "height_over_those_Å": 0.53, "Bader_charge_e": -0.7, "Löwdin_charge_e": -0.1, "H–Si": {"length_Å": 1.486, "ICOHP_eV": -6.17, "ICOBI": 0.95}}], "lowest_and_highest_added_atom_over_the_starting_top_Å": [-2.59, 2.28], "mean_distance_to_the_nearest_like_added_atom_Å": {"H": 2.11}, "the_surface's_atoms": [{"atoms": "6 C, bonded to 1 H of the added atoms", "rise_Å": 0.18, "Bader_charge_e": [-2.42, -1.7], "change_of_Löwdin_charge_e": 0.11, "back_bonds_an_atom": {"before": 3.3, "kept": 2.3, "broken": 1.0}, "kept_back_bonds": {"to": "Si", "length_Å": [1.877, 1.866], "ICOHP_eV": [-7.24, -7.34], "ICOBI": [0.835, 0.852]}}, {"atoms": "2 lifted Si, bonded to 3 H of the added atoms", "rise_Å": 2.85, "Bader_charge_e": [2.91, 2.8], "change_of_Löwdin_charge_e": -0.46, "back_bonds_an_atom": {"before": 4.0, "kept": 1.0, "broken": 3.0}, "kept_back_bonds": {"to": "C", "length_Å": [1.873, 1.87], "ICOHP_eV": [-7.27, -6.64], "ICOBI": [0.843, 0.918]}}], "broken_back_bonds_in_the_cell": 6}, "levels_eV": {"about": "The edges are the highest filled and lowest empty levels on the mesh, from the vacuum over the top face. The whole slab's are often states of its untreated back, so the upper half's take only levels with a third or more of their weight above about the starting slab's middle, and can jump by 1 eV or more as a level crosses that share. They are a thin slab's, which may be surface states, and aren't the bulk's ionisation energy or electron affinity.", "edges": {"r²SCAN+rVV10": {"before": {"whole_slab": [-4.09, -1.16], "upper_half": [-4.09, -1.16]}, "after": {"whole_slab": [-4.81, -1.88], "upper_half": [-4.81, -1.88]}}, "HSE06": {"before": {"whole_slab": [-4.46, -0.96], "upper_half": [-4.46, -0.96]}, "after": {"whole_slab": [-5.18, -1.68], "upper_half": [-5.18, -1.68]}}}, "rise_of_the_vacuum_level_over_the_held_atoms'_potential": {"r²SCAN+rVV10": 0.71, "RPBE": 0.71, "rev-vdW-DF2": 0.66, "HSE06": 0.71}}, "other_structures": {"others_that_r²SCAN+rVV10_relaxed_to_within_0.01_to_0.2_eV_a_cell": 4}, "structure": {"about": "Relaxed in r²SCAN+rVV10, in Cartesian Å, and without its 60 deepest atoms.", "cell": [[10.652, 0.0, 0.0], [-5.326, 9.225, 0.0], [0.0, 0.0, 30.0]], "added": ["H 7.70 4.59 15.02", "H -0.60 4.54 14.52", "H 9.13 2.14 14.30", "H -1.82 6.57 14.29", "H 6.81 1.58 14.27", "H 3.16 9.08 14.19", "H 8.06 3.54 12.48", "H -3.03 6.93 11.86", "H 6.20 3.18 11.86", "H 6.18 6.13 11.81", "H -3.53 6.13 10.16", "H 7.11 3.14 10.15"], "others": ["Si -1.91 5.11 14.09", "Si 8.13 1.21 13.70", "H 4.80 3.09 12.88", "H 4.81 6.15 12.88", "H -2.37 8.19 12.85", "H 0.08 3.02 12.74", "H -5.27 9.18 12.74", "H 5.35 0.01 12.73", "H 0.11 6.23 12.72", "H 2.65 1.55 12.72", "H 2.59 4.62 12.72", "H 2.64 7.62 12.70", "C -2.32 4.58 12.34", "H 7.42 5.08 12.04", "C 8.11 1.33 11.84", "C 5.12 3.09 11.83", "C 5.11 6.14 11.82", "C -2.52 7.88 11.82", "C 0.03 3.05 11.64", "C -5.29 9.19 11.64", "C 5.37 0.03 11.63", "C 0.04 6.18 11.63", "C 2.66 1.54 11.62", "C 2.60 4.61 11.62", "H 7.53 2.22 11.61", "C 2.65 7.65 11.61", "Si -0.85 4.62 11.15", "Si 4.38 4.61 11.07", "Si -0.85 1.50 11.07", "Si 4.44 1.54 11.06", "Si 1.80 9.19 11.05", "Si 4.43 7.69 11.05", "Si -0.85 7.71 11.05", "Si 1.79 0.01 11.04", "Si 1.77 3.06 11.02", "Si 1.78 6.14 11.00", "C -0.91 4.61 9.22", "C 9.76 1.53 9.18", "C 4.44 4.61 9.17", "C 4.44 1.55 9.16", "C -0.89 7.69 9.16", "C 7.11 0.00 9.16", "C 4.44 7.68 9.16", "C -3.54 9.22 9.15", "C 1.77 3.07 9.14", "C 1.77 6.14 9.13", "C -3.55 6.15 9.07", "C 7.10 3.08 9.06", "Si -0.01 3.08 8.55", "Si -0.01 6.15 8.54", "Si 5.33 0.01 8.53", "Si 5.33 9.22 8.53", "Si 2.67 1.54 8.52", "Si 8.00 1.53 8.52", "Si 5.32 6.15 8.52", "Si 2.67 7.68 8.52", "Si 5.31 3.08 8.52", "Si 2.66 4.61 8.52", "Si -2.65 7.70 8.51", "Si -2.65 4.62 8.50"]}, "beyond_DFT": {"method": "The RPA is exact exchange and the random-phase approximation's correlation on PBEsol's orbitals, in our DFT code, as single points without spin on the r²SCAN+rVV10 structures, and rSE adds renormalised single excitations. The slabs have one shifted k-point, or 2×2 where that needed a large correction, and 10 Å or more of vacuum, and the response a cutoff of 200 eV, with our DFT code's own corrections for the mesh and that cutoff. A 2×2 mesh moved three such energies by at most 2%, and six with large corrections by 1 to 22% (about 0.02 eV at most). 400 eV moved three on Si(100) by about 1%. These values haven't been checked against measurements.", "k_mesh": "1×1", "reaction": "1/2 H₂(g) → H(surface)", "mean_from_the_starting_surface_eV": {"RPA": 0.13, "RPA+rSE": 0.1}}, "run_times": ["r²SCAN+rVV10 relaxation of the starting surface in our DFT code, with other functionals' single points (120 atoms): 1,054 s on 16 vCPUs (Intel Xeon).", "r²SCAN+rVV10 relaxations of a gas in our DFT code, with other functionals' single points, 6 runs (1 to 5 atoms): 29 to 470 s each on 8 vCPUs (AMD EPYC).", "relaxations with the treatment undone, on the learned potential PET-MAD-S (1.6): 36 s on 16 vCPUs (Intel Xeon 6975P-C).", "r²SCAN+rVV10 relaxations of the surfaces that products leave behind, in our DFT code, with other functionals' single points, 2 runs (119 to 127 atoms): 2,658 to 5,853 s each on 16 vCPUs (Intel Xeon, Intel Xeon 6975P-C).", "HSE06 single points in our DFT code, from r²SCAN+rVV10's states, 2 runs (120 to 132 atoms): 54 to 129 s each on one H100.", "basin hopping on the learned potentials PET-MAD-XS and PET-MAD-S (1.6), 3 runs (132 atoms): 2,945 to 5,128 s each on 16 vCPUs (AMD EPYC).", "random changes to structures, with no calculation: 13 s on 4 vCPUs (Intel Xeon).", "relaxations with a learned potential, and not DFT, 2 runs (132 atoms): 2 to 28 s each on one shared H100.", "r²SCAN+rVV10 relaxations of a coverage's candidates in our DFT code, with other functionals' single points, 2 runs (132 atoms): 812 to 1,983 s each on 16 vCPUs (AMD EPYC 9755, Intel Xeon).", "a look for atoms to remove, on the learned potential PET-MAD-S (1.6): 140 s on 16 vCPUs (Intel Xeon).", "the RPA on PBEsol's orbitals, in our DFT code, 3 runs (2 to 132 atoms): 11 to 38 s each on one H100."]}